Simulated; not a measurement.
{"series": "Metals through monolayer 1H-TaS₂ with one S vacancy in the upper face", "what_changes": "the metal", "about": "These values are gathered from the members' own records, and the series may have further members that aren't given here. A pair of members is compared in the methods that have both. The methods disagree on it if two put it in opposite orders, each by more than any stated margin, and it's otherwise too close to tell if one is within that margin. Signs are counted likewise. A percentage is null where the mean size is within the margin. Agreement between methods doesn't show that they're right.", "quantities": [{"quantity": "the barrier for one neutral atom to pass through, from where it lands on the upper face (0 where it falls into the opening; a low one can hide a deep trap, as it leaves out the energy to get away), in eV", "methods_and_checks": ["Plane-wave PAW DFT in our DFT code, on a neutral, free-standing sheet. r²SCAN+rVV10 (in TaS₂ and NbS₂, rev-vdW-DF2) relaxed the minima and paths, which the learned potential PET-MAD-S 1.6 proposed, and the other functionals are single points at its structures. The barriers are unchecked, as we found no measured one for a metal's passage through a known opening. Against related measurements, mostly on supported sheets or bulk crystals, r²SCAN+rVV10 missed two of our marks. Taking a top under the free atom's energy plus 0.3 eV as passable, it gave 4 of 5 reported outcomes (3 of them inferred with DFT's help), but not the only one that was blocked, Au at bilayer silica. For K on graphene it gave a binding 46% (0.46 eV) stronger, and a height just over 7% lower, than those on graphite, against marks of 25% and 7%. It met our marks on 6 bond lengths in graphene's holes (1.2% off on average; 4 are EXAFS fits of N-doped carbon powders) and on adatoms' sites and magnetism (5 of 6 right, but not Co's site). The search can miss a lower path or minimum. A second one, with other random starts and twice the effort, moved 5 of 58 random cases' barriers by over 0.1 eV: one down by 0.4 eV (53%), and four up by 8 to 14%. Another learned potential led DFT to a barrier over 0.1 eV lower in 2 of 27 (by 4 to 5%), and to such a deeper minimum in 1 of 28 (by 7% of its binding). Cells about twice as large moved 10 barriers by 0.05 eV on average (1.5% of their mean, but 45% of the smallest), and their binding energies by up to 7%, though the cases that depend most on the k-mesh weren't among them. In 4 cases VASP, on the same structures, differed by up to 0.02 eV in the barrier (at most 8%) and up to 0.13 eV in the binding energy (29% of that one)."], "members": [{"member": "Li", "rev-vdW-DF2": 3.73, "r²SCAN+rVV10": 3.86, "RPBE": 3.77}, {"member": "Na", "rev-vdW-DF2": 4.64, "r²SCAN+rVV10": 4.71, "RPBE": 4.54}, {"member": "Mg", "rev-vdW-DF2": 2.75, "r²SCAN+rVV10": 2.63, "RPBE": 2.61}, {"member": "Al", "rev-vdW-DF2": 2.99, "r²SCAN+rVV10": 3.01, "RPBE": 2.98}, {"member": "K", "rev-vdW-DF2": 6.54, "r²SCAN+rVV10": 6.84, "RPBE": 6.7}, {"member": "Ca", "rev-vdW-DF2": 4.27, "r²SCAN+rVV10": 4.48, "RPBE": 4.15}, {"member": "Sc", "rev-vdW-DF2": 2.71, "r²SCAN+rVV10": 2.86, "RPBE": 2.59}, {"member": "Ti", "rev-vdW-DF2": 2.39, "r²SCAN+rVV10": 2.48, "RPBE": 2.22}, {"member": "V", "rev-vdW-DF2": 1.95, "r²SCAN+rVV10": 2.26, "RPBE": 1.96}, {"member": "Cr", "note": "A trap lies on the path, out of which the atom has to climb about 2.3 eV in rev-vdW-DF2, more than the barrier from above. In rev-vdW-DF2 the cell's moment is 3 μB at the upper landing and 1 at the top, so the barrier assumes that the spin changes freely on the way.", "rev-vdW-DF2": 1.93, "r²SCAN+rVV10": 2.56, "RPBE": 2.0}, {"member": "Mn", "note": "In rev-vdW-DF2 the cell's moment is 4 μB at the upper landing and 1 at the top, so the barrier assumes that the spin changes freely on the way.", "rev-vdW-DF2": 2.06, "r²SCAN+rVV10": 2.96, "RPBE": 2.52}, {"member": "Fe", "note": "From above the atom can stop at a height of 1.8 Å, but a way that never rises more than 0.1 eV above that leads on to a minimum that is 0.13 eV lower, in rev-vdW-DF2 on the coarser k-mesh. So that minimum is taken as the landing.", "rev-vdW-DF2": 1.69, "r²SCAN+rVV10": 2.02, "RPBE": 1.86}, {"member": "Ni", "rev-vdW-DF2": 1.85, "r²SCAN+rVV10": 1.69, "RPBE": 2.03}, {"member": "Cu", "rev-vdW-DF2": 2.75, "r²SCAN+rVV10": 2.61, "RPBE": 2.77}, {"member": "Zn", "rev-vdW-DF2": 3.61, "r²SCAN+rVV10": 3.55, "RPBE": 3.7}, {"member": "Ga", "rev-vdW-DF2": 3.35, "r²SCAN+rVV10": 3.3, "RPBE": 3.54}, {"member": "Sr", "rev-vdW-DF2": 5.47, "r²SCAN+rVV10": 5.87, "RPBE": 5.47}, {"member": "Y", "rev-vdW-DF2": 3.38, "r²SCAN+rVV10": 3.41, "RPBE": 3.41}, {"member": "Zr", "rev-vdW-DF2": 2.31, "r²SCAN+rVV10": 2.22, "RPBE": 2.08}, {"member": "Nb", "note": "On the way from below the atom meets a trap, out of which it has to climb about 2.3 eV in rev-vdW-DF2, more than the barrier from that side.", "rev-vdW-DF2": 2.16, "r²SCAN+rVV10": 2.21, "RPBE": 2.26}, {"member": "Mo", "note": "A trap lies on the path, out of which the atom has to climb about 2.2 eV in rev-vdW-DF2, more than the barrier from above. On the way from below the atom meets a trap, out of which it has to climb about 2.2 eV in rev-vdW-DF2, more than the barrier from that side.", "rev-vdW-DF2": 2.01, "r²SCAN+rVV10": 2.09, "RPBE": 2.24}, {"member": "Ru", "note": "A trap lies on the path, out of which the atom has to climb about 2.2 eV in rev-vdW-DF2, more than the barrier from above. On the way from below the atom meets a trap, out of which it has to climb about 2.2 eV in rev-vdW-DF2, more than the barrier from that side.", "rev-vdW-DF2": 1.96, "r²SCAN+rVV10": 1.92, "RPBE": 1.94}, {"member": "Rh", "rev-vdW-DF2": 2.06, "r²SCAN+rVV10": 2.21, "RPBE": 2.04}, {"member": "Pd", "rev-vdW-DF2": 2.51, "r²SCAN+rVV10": 2.6, "RPBE": 2.5}, {"member": "Ag", "note": "On the way from below the atom meets a trap, out of which it has to climb about 3.9 eV in rev-vdW-DF2, more than the barrier from that side.", "rev-vdW-DF2": 3.85, "r²SCAN+rVV10": 3.84, "RPBE": 3.68}, {"member": "Cd", "note": "On the way from below the atom meets a trap, out of which it has to climb about 4.2 eV in rev-vdW-DF2, more than the barrier from that side.", "rev-vdW-DF2": 4.1, "r²SCAN+rVV10": 4.0, "RPBE": 4.1}, {"member": "In", "rev-vdW-DF2": 4.42, "r²SCAN+rVV10": 4.29, "RPBE": 4.41}, {"member": "Sn", "rev-vdW-DF2": 4.66, "r²SCAN+rVV10": 4.72, "RPBE": 4.79}, {"member": "Sb", "rev-vdW-DF2": 3.98, "r²SCAN+rVV10": 3.87, "RPBE": 4.13}, {"member": "Cs", "rev-vdW-DF2": 8.37, "r²SCAN+rVV10": 8.8, "RPBE": 8.69}, {"member": "Hf", "rev-vdW-DF2": 2.3, "r²SCAN+rVV10": 2.09, "RPBE": 2.13}, {"member": "Ta", "rev-vdW-DF2": 2.04, "r²SCAN+rVV10": 2.07, "RPBE": 2.22}, {"member": "W", "note": "On the way from below the atom meets a trap, out of which it has to climb about 2.0 eV in rev-vdW-DF2, more than the barrier from that side.", "rev-vdW-DF2": 1.92, "r²SCAN+rVV10": 2.0, "RPBE": 2.11}, {"member": "Re", "rev-vdW-DF2": 2.17, "r²SCAN+rVV10": 2.24, "RPBE": 2.18}, {"member": "Ir", "note": "On the way from below the atom meets a trap, out of which it has to climb about 1.9 eV in rev-vdW-DF2, more than the barrier from that side.", "rev-vdW-DF2": 2.47, "r²SCAN+rVV10": 2.55, "RPBE": 2.42}, {"member": "Pt", "note": "On the way from below the atom meets a trap, out of which it has to climb about 3.0 eV in rev-vdW-DF2, more than the barrier from that side.", "rev-vdW-DF2": 2.92, "r²SCAN+rVV10": 3.07, "RPBE": 2.87}, {"member": "Au", "rev-vdW-DF2": 4.15, "r²SCAN+rVV10": 4.33, "RPBE": 4.29}, {"member": "Pb", "rev-vdW-DF2": 5.81, "r²SCAN+rVV10": 6.05, "RPBE": 5.9}, {"member": "Bi", "rev-vdW-DF2": 4.93, "r²SCAN+rVV10": 4.91, "RPBE": 4.96}], "agreement": {"margin": 0.1, "all methods": {"on_each_member's_sign": {"agree": 39, "disagree": 0}, "on_each_pair's_order": {"agree": 625, "disagree": 34, "too_close_to_tell": 82}}, "r²SCAN+rVV10 against rev-vdW-DF2": {"on_each_member's_sign": {"agree": 39, "disagree": 0}, "on_each_pair's_order": {"agree": 651, "disagree": 20, "too_close_to_tell": 70}, "mean_difference": 0.103, "mean_absolute_difference_as_percent_of_the_mean_size": 5.0, "mean_absolute_difference_in_changes_between_members_as_percent_of_their_mean_size": 14.6}, "RPBE against rev-vdW-DF2": {"on_each_member's_sign": {"agree": 39, "disagree": 0}, "on_each_pair's_order": {"agree": 655, "disagree": 10, "too_close_to_tell": 76}, "mean_difference": 0.041, "mean_absolute_difference_as_percent_of_the_mean_size": 3.4, "mean_absolute_difference_in_changes_between_members_as_percent_of_their_mean_size": 10.2}}}, {"quantity": "the atom's binding energy in the deepest minimum that was found at the opening with the sheet's atoms in their places, from the free atom (positive where it binds), in eV", "methods_and_checks": ["Plane-wave PAW DFT in our DFT code, on a neutral, free-standing sheet. r²SCAN+rVV10 (in TaS₂ and NbS₂, rev-vdW-DF2) relaxed the minima and paths, which the learned potential PET-MAD-S 1.6 proposed, and the other functionals are single points at its structures. The barriers are unchecked, as we found no measured one for a metal's passage through a known opening. Against related measurements, mostly on supported sheets or bulk crystals, r²SCAN+rVV10 missed two of our marks. Taking a top under the free atom's energy plus 0.3 eV as passable, it gave 4 of 5 reported outcomes (3 of them inferred with DFT's help), but not the only one that was blocked, Au at bilayer silica. For K on graphene it gave a binding 46% (0.46 eV) stronger, and a height just over 7% lower, than those on graphite, against marks of 25% and 7%. It met our marks on 6 bond lengths in graphene's holes (1.2% off on average; 4 are EXAFS fits of N-doped carbon powders) and on adatoms' sites and magnetism (5 of 6 right, but not Co's site). The search can miss a lower path or minimum. A second one, with other random starts and twice the effort, moved 5 of 58 random cases' barriers by over 0.1 eV: one down by 0.4 eV (53%), and four up by 8 to 14%. Another learned potential led DFT to a barrier over 0.1 eV lower in 2 of 27 (by 4 to 5%), and to such a deeper minimum in 1 of 28 (by 7% of its binding). Cells about twice as large moved 10 barriers by 0.05 eV on average (1.5% of their mean, but 45% of the smallest), and their binding energies by up to 7%, though the cases that depend most on the k-mesh weren't among them. In 4 cases VASP, on the same structures, differed by up to 0.02 eV in the barrier (at most 8%) and up to 0.13 eV in the binding energy (29% of that one)."], "members": [{"member": "Li", "rev-vdW-DF2": 3.3, "r²SCAN+rVV10": 3.42, "RPBE": 3.04}, {"member": "Na", "note": "In rev-vdW-DF2 a minimum away from the opening lies 0.19 eV deeper.", "rev-vdW-DF2": 2.56, "r²SCAN+rVV10": 2.82, "RPBE": 2.3}, {"member": "Mg", "rev-vdW-DF2": 1.94, "r²SCAN+rVV10": 2.22, "RPBE": 1.66}, {"member": "Al", "rev-vdW-DF2": 3.28, "r²SCAN+rVV10": 3.47, "RPBE": 2.86}, {"member": "K", "note": "In rev-vdW-DF2 a minimum away from the opening lies 0.1 eV deeper.", "rev-vdW-DF2": 3.05, "r²SCAN+rVV10": 3.33, "RPBE": 2.68}, {"member": "Ca", "note": "In rev-vdW-DF2 a minimum away from the opening lies 0.25 eV deeper.", "rev-vdW-DF2": 4.06, "r²SCAN+rVV10": 4.54, "RPBE": 3.5}, {"member": "Sc", "note": "In rev-vdW-DF2 a minimum away from the opening lies 0.2 eV deeper.", "rev-vdW-DF2": 5.58, "r²SCAN+rVV10": 5.6, "RPBE": 4.97}, {"member": "Ti", "rev-vdW-DF2": 5.77, "r²SCAN+rVV10": 5.29, "RPBE": 5.07}, {"member": "V", "note": "In rev-vdW-DF2 a minimum with an atom of the sheet out of its place lies 0.05 eV deeper. In rev-vdW-DF2 a minimum away from the opening lies 0.2 eV deeper.", "rev-vdW-DF2": 4.79, "r²SCAN+rVV10": 4.27, "RPBE": 4.03}, {"member": "Cr", "rev-vdW-DF2": 3.16, "r²SCAN+rVV10": 2.96, "RPBE": 2.49}, {"member": "Mn", "rev-vdW-DF2": 3.2, "r²SCAN+rVV10": 3.07, "RPBE": 2.58}, {"member": "Fe", "rev-vdW-DF2": 4.06, "r²SCAN+rVV10": 3.91, "RPBE": 3.29}, {"member": "Ni", "rev-vdW-DF2": 4.44, "r²SCAN+rVV10": 4.36, "RPBE": 3.6}, {"member": "Cu", "rev-vdW-DF2": 3.07, "r²SCAN+rVV10": 3.28, "RPBE": 2.5}, {"member": "Zn", "rev-vdW-DF2": 1.05, "r²SCAN+rVV10": 1.27, "RPBE": 0.6}, {"member": "Ga", "note": "In rev-vdW-DF2 a minimum away from the opening lies 0.19 eV deeper.", "rev-vdW-DF2": 2.78, "r²SCAN+rVV10": 2.8, "RPBE": 2.27}, {"member": "Sr", "note": "In rev-vdW-DF2 a minimum away from the opening lies 0.29 eV deeper.", "rev-vdW-DF2": 4.15, "r²SCAN+rVV10": 4.76, "RPBE": 3.5}, {"member": "Y", "rev-vdW-DF2": 5.94, "r²SCAN+rVV10": 5.97, "RPBE": 5.31}, {"member": "Zr", "rev-vdW-DF2": 6.82, "r²SCAN+rVV10": 6.34, "RPBE": 6.05}, {"member": "Nb", "rev-vdW-DF2": 6.49, "r²SCAN+rVV10": 5.96, "RPBE": 5.4}, {"member": "Mo", "rev-vdW-DF2": 5.1, "r²SCAN+rVV10": 4.24, "RPBE": 3.91}, {"member": "Ru", "rev-vdW-DF2": 5.77, "r²SCAN+rVV10": 5.26, "RPBE": 4.55}, {"member": "Rh", "rev-vdW-DF2": 5.52, "r²SCAN+rVV10": 5.19, "RPBE": 4.34}, {"member": "Pd", "rev-vdW-DF2": 3.88, "r²SCAN+rVV10": 4.14, "RPBE": 2.95}, {"member": "Ag", "rev-vdW-DF2": 2.55, "r²SCAN+rVV10": 2.74, "RPBE": 1.79}, {"member": "Cd", "rev-vdW-DF2": 1.03, "r²SCAN+rVV10": 1.3, "RPBE": 0.46}, {"member": "In", "note": "In rev-vdW-DF2 a minimum away from the opening lies 0.3 eV deeper.", "rev-vdW-DF2": 2.74, "r²SCAN+rVV10": 2.78, "RPBE": 2.17}, {"member": "Sn", "rev-vdW-DF2": 3.44, "r²SCAN+rVV10": 3.31, "RPBE": 2.75}, {"member": "Sb", "rev-vdW-DF2": 2.88, "r²SCAN+rVV10": 2.48, "RPBE": 2.02}, {"member": "Cs", "note": "In rev-vdW-DF2 a minimum away from the opening lies 0.08 eV deeper.", "rev-vdW-DF2": 3.37, "r²SCAN+rVV10": 3.64, "RPBE": 2.86}, {"member": "Hf", "rev-vdW-DF2": 6.58, "r²SCAN+rVV10": 6.59, "RPBE": 5.87}, {"member": "Ta", "rev-vdW-DF2": 6.86, "r²SCAN+rVV10": 6.63, "RPBE": 6.05}, {"member": "W", "rev-vdW-DF2": 6.19, "r²SCAN+rVV10": 5.59, "RPBE": 4.99}, {"member": "Re", "rev-vdW-DF2": 5.64, "r²SCAN+rVV10": 5.32, "RPBE": 4.53}, {"member": "Ir", "rev-vdW-DF2": 6.93, "r²SCAN+rVV10": 6.66, "RPBE": 5.73}, {"member": "Pt", "rev-vdW-DF2": 6.07, "r²SCAN+rVV10": 6.17, "RPBE": 4.97}, {"member": "Au", "rev-vdW-DF2": 3.64, "r²SCAN+rVV10": 3.89, "RPBE": 2.69}, {"member": "Pb", "rev-vdW-DF2": 3.48, "r²SCAN+rVV10": 3.34, "RPBE": 2.77}, {"member": "Bi", "rev-vdW-DF2": 2.86, "r²SCAN+rVV10": 2.34, "RPBE": 1.97}], "agreement": {"margin": 0.1, "all methods": {"on_each_member's_sign": {"agree": 39, "disagree": 0}, "on_each_pair's_order": {"agree": 653, "disagree": 37, "too_close_to_tell": 51}}, "r²SCAN+rVV10 against rev-vdW-DF2": {"on_each_member's_sign": {"agree": 39, "disagree": 0}, "on_each_pair's_order": {"agree": 667, "disagree": 27, "too_close_to_tell": 47}, "mean_difference": -0.071, "mean_absolute_difference_as_percent_of_the_mean_size": 6.7, "mean_absolute_difference_in_changes_between_members_as_percent_of_their_mean_size": 20.7}, "RPBE against rev-vdW-DF2": {"on_each_member's_sign": {"agree": 39, "disagree": 0}, "on_each_pair's_order": {"agree": 675, "disagree": 18, "too_close_to_tell": 48}, "mean_difference": -0.742, "mean_absolute_difference_as_percent_of_the_mean_size": 17.7, "mean_absolute_difference_in_changes_between_members_as_percent_of_their_mean_size": 16.8}}}]}